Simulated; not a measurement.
{"formula": "K2HgO2", "space_group": "I4/mmm", "property": "large polarons", "method": {"name": "r²SCAN, by Fröhlich's model and Feynman's solution of it, from the band masses, the Born charges and the vibrations at Γ", "program": "dft", "known_error": "In our tests on six simple semiconductors and halides, the electrons' coupling lay within 20% of the value that follows from measurements in five (listed by Devreese, arXiv:cond-mat/0004497) and was half of it in CuCl (whose measured phonon we took from memory), and holes, edges of d or f bands and compounds of Pb, Bi or Po weren't tested."}, "notes": ["Spin–orbit coupling is left out. Where an edge is made of the levels of Hg, other than s levels, it can change that carrier's mass severalfold, and the other values change with the mass.", "Masses are in electron masses, at the polar phonons' energy from each band edge, and α is the Fröhlich coupling. The model leaves out short-range forces, which can trap a carrier whatever its α.", "Here k is in the reciprocal vectors of the cell that is given.", "The remaining notes are on the crystal's structure and ground state.", "The gap in r²SCAN is typically 20 to 30% too narrow, by our tests."], "caution": "Some of these results are doubtful; see the notes after them.", "values": {"electron_frohlich_coupling": 3.7, "electron_polaron_binding_meV": 137, "electron_polaron_mass_m_e": 3.1, "hole_frohlich_coupling": 6.92, "hole_polaron_binding_meV": null, "hole_polaron_mass_m_e": null, "mean_longitudinal_polar_phonon_meV": 34}, "structure": {"cell": {"a": 3.899, "c": 13.957}, "sites": [["K", "4e", 0, 0, 0.3301], ["Hg", "2a", 0, 0, 0], ["O", "4e", 0, 0, 0.141]], "relaxed_in": "r²SCAN", "starting_structure": "a measured one from the Crystallography Open Database"}, "ground_state": {"method": "r²SCAN", "program": "dft", "energy_above_hull_meV_per_atom": 0, "magnetic_order": "none"}, "notes_on_the_results": {"notes": ["ε∞ is 2.98 and ε₀ is 6.00, and 1/ε∞ − 1/ε₀, as a mean over directions, is 0.171. The longitudinal polar modes that screen most lie between 14 and 82 meV. One mean stands for them only roughly.", "Electrons, at a point near k = (0.48, 0, 0): the conductivity mass is 0.96, and α uses ⟨√m⟩² = 1.2. Summed over the polar modes, α is 3.70, and with a mean phonon of 35 meV the length √(ħ/2mω) is 9.6 Å. The polaron is bound by 137 meV, and its mass is 3.1. With the band's anisotropy, the coupling is taken to add to the polaron's mass as α = 4.64 would in a round band. By direction and band, the masses run from about 0.51 to 4.7 or more, so one mass stands for them only roughly.", "Holes, at Γ: the conductivity mass is 4.0, and α uses ⟨√m⟩² = 4.1, over 2 bands. Summed over the polar modes, α is 6.92, and with a mean phonon of 35 meV the length √(ħ/2mω) is 5.1 Å. The polaron is bound by 280 meV, and its mass is 160. With the band's anisotropy, the coupling is taken to add to the polaron's mass as α = 8.34 would in a round band. The bands' mixing, which is left out, would make the polaron heavier. By direction and band, the masses run from about 1.3 to 21 or more, so one mass stands for them only roughly. The polaron's binding and mass count as no value, since so strongly coupled a carrier may well trap itself and hop, which a large polaron's model doesn't describe."]}, "run_times": {"this_property": ["r²SCAN DFPT Γ-point phonons, permittivity and Born charges with their ground state (5 atoms, 147 k-points, further k-points of its own for the field's response): 21 s on 4 vCPUs (AMD EPYC).", "r²SCAN single point with band energies, 3 runs (5 atoms, 100 k-points): from 6 s (bands at 99 k-points) to 6 s (bands at 1 k-point) on 4 vCPUs (AMD EPYC), summing to 18 s.", "Together these used 2.6 vCPU-minutes."]}}